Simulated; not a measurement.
{"series": "The resistivity of foreign atoms between the sites of Rh2Si", "what_changes": "the foreign element", "about": "These values are gathered from the members' own records, and the series may have further members that aren't given here. A pair of members is compared in the methods that have both. The methods disagree on it if two put it in opposite orders, each by more than any stated margin, and it's otherwise too close to tell if one is within that margin. Signs are counted likewise. A percentage is null where the mean size is within the margin. Agreement between methods doesn't show that they're right.", "quantities": [{"quantity": "the added resistivity in the dilute limit, in µΩ·cm per at.%, as a mean over directions", "methods_and_checks": ["The cold residual resistivity of a lone relaxed defect, by plane-wave PAW DFT, with no spin–orbit coupling. This method passed its lab check on elemental metals. The main method differed from the measured residual resistivities of 67 solutes and vacancies, in 12 elemental metals, by 30% on average, where our limit for passing is 35%. The 6 vacancies were off by a factor of 1.6 on average (5 too high), and the 12 solutes in cobalt by a factor of 1.6 on average (11 too low). The worst was a magnetic solute, too low by a factor of 4.9 in r²SCAN, but within a quarter in three other functionals. The main method differed from 6 less certain values, among them Ru's only two, by a factor of 2.3 on average. We found no measurement for Rh, Ir or a compound."], "members": [{"member": "C", "r²SCAN": 59.6, "PBEsol": 57.2, "RPBE": 59.2, "LAK": 62.4}, {"member": "N", "r²SCAN": 41.8, "PBEsol": 40.1, "RPBE": 42.1, "LAK": 44.5}, {"member": "O", "r²SCAN": 50.0, "PBEsol": 47.3, "RPBE": 49.4, "LAK": 53.2}, {"member": "Cl", "note": "A host atom has moved 0.70 Å from its site, so the name says only how the defect began, and the method is less reliable for it.", "r²SCAN": 80.6, "PBEsol": 77.3, "RPBE": 80.1, "LAK": 84.9}], "agreement": {"margin": 0.1, "all methods": {"on_each_member's_sign": {"agree": 4, "disagree": 0}, "on_each_pair's_order": {"agree": 6, "disagree": 0}}, "PBEsol against r²SCAN": {"on_each_member's_sign": {"agree": 4, "disagree": 0}, "on_each_pair's_order": {"agree": 6, "disagree": 0}, "mean_difference": -2.52, "mean_absolute_difference_as_percent_of_the_mean_size": 4.4, "mean_absolute_difference_in_changes_between_members_as_percent_of_their_mean_size": 4.0}, "RPBE against r²SCAN": {"on_each_member's_sign": {"agree": 4, "disagree": 0}, "on_each_pair's_order": {"agree": 6, "disagree": 0}, "mean_difference": -0.3, "mean_absolute_difference_as_percent_of_the_mean_size": 0.8, "mean_absolute_difference_in_changes_between_members_as_percent_of_their_mean_size": 2.2}, "LAK against r²SCAN": {"on_each_member's_sign": {"agree": 4, "disagree": 0}, "on_each_pair's_order": {"agree": 6, "disagree": 0}, "mean_difference": 3.25, "mean_absolute_difference_as_percent_of_the_mean_size": 5.6, "mean_absolute_difference_in_changes_between_members_as_percent_of_their_mean_size": 4.1}}}]}